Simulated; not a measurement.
{"formula": "Sn2OF5", "space_group": "C2/m", "property": "lattice thermal conductivity", "of": {"temperature_K": 600}, "method": {"name": "the phonons' Boltzmann equation with three-phonon, four-phonon and isotope scattering, and wave-like tunnelling between branches, on forces from r²SCAN", "program": "The DFT code, phono3py 4.13 and FourPhonon 1.3, with our own scripts for the force constants", "known_error": "In our tests near 300 K, some in PBEsol, crystals that were too anharmonic for this method or had imaginary modes came out at 0.3 to 4 times the measured value."}, "notes": ["An element's sites are numbered in the order in which the structure lists them.", "Wavevectors q are in the reciprocal axes of the conventional cell.", "The values leave out spin–orbit coupling.", "The remaining notes are on the crystal's structure and ground state.", "The gap of a halide in r²SCAN is typically 25 to 35% too narrow, by our tests."], "caution": "Some of these results are doubtful; see the notes after them.", "structure": {"cell": {"a": 9.185, "b": 6.685, "c": 8.33, "beta": 116.46}, "sites": [["Sn", "2a", 0, 0, 0], ["Sn", "2c", 0, 0, 0.5], ["Sn", "4i", 0.4718, 0, 0.1759], ["O", "4g", 0, 0.3053, 0], ["F", "4i", 0.1038, 0, 0.2609], ["F", "4i", 0.2225, 0, -0.0014], ["F", "4i", 0.2995, 0, 0.6473], ["F", "8j", 0.087, 0.2908, 0.7001]], "relaxed_in": "r²SCAN", "starting_structure": "a measured one from the Crystallography Open Database"}, "values": {"conductivity_W_per_m_K": null}, "ground_state": {"method": "r²SCAN", "program": "dft", "energy_above_hull_meV_per_atom": 0, "magnetic_order": "none"}, "notes_on_the_results": {"notes": ["The conductivity isn't settled, since at 600 K the calculated widths of its phonons are on average 10.4% of their frequencies, and we trust this perturbation theory only up to 8%. Without four-phonon scattering, whose calculated rates are unsure once they are so high, the mean width would be 5.8%. The fitted force constants give no imaginary phonon.", "The solution itself came to 0.92 W/(m K), as a mean over directions. That and the figures below may be far off, and count as no values. In our tests, crystals that were too anharmonic mostly came out at 0.4 to 0.9 times their measured conductivities, but CuI at 4 times. The force constants were fitted to the forces in 86 randomly displaced supercells, with Born charges found by perturbation theory with r²SCAN.", "By direction, the solution came to 0.94 W/(m K) along a, 1.08 along b and 0.80 along c, and its principal values are 0.75, 0.94 and 1.08. The lowest lies 4° from the normal to a and b.", "The heat capacity is 2.75 MJ/(m³ K). In displacements as large as classical thermal motion's, the cubic forces are 25% of the harmonic ones. The strongest bonds set that figure, which says little of a loosely held atom. Over all the modes, most of which carry little heat, the phonons' widths are on average 10.4% of their frequencies, and would be 5.8% without four-phonon scattering. Four-phonon collisions make 38% of the scattering of those that carry the heat.", "Half of the heat is carried by phonons below 52 cm⁻¹, and nine tenths below 493, in a spectrum that reaches 742 and whose widest gap runs from 345 to 443. Half is carried by free paths of over 1.4 nm, in modes that hold 2.0% of the heat capacity. Half is carried by phonons that are faster than 1.9 km/s, and half by those that live longer than 0.79 ps. These medians follow whichever modes still carry the heat, so more scattering can raise them.", "By frequency, in steps of 100 cm⁻¹ from zero, the shares of the heat are 67, 11, 9, 1, 2, 4 and 6%. By branch, counted from the lowest at each wavevector, the first 6 carry 17, 24, 14, 5, 3 and 2%, and the other 42 together 35%.", "These are the 8 modes with the largest shares of the heat on this mesh of 490 wavevectors, each with its number of equivalent wavevectors, its frequency, speed and lifetime, and their joint share: branch 3 at q = (0, 1/7, 0), ×2, 40 cm⁻¹, 5.2 km/s, 2.6 ps, 2.7%; branch 3 at q = (1/5, 0, −1/7), ×2, 32 cm⁻¹, 4.3 km/s, 3.5 ps, 2.4%; branch 2 at q = (1/5, 1/7, −1/7), ×4, 32 cm⁻¹, 3.5 km/s, 2.8 ps, 2.1%; branch 3 at q = (0, 0, 1/7), ×2, 25 cm⁻¹, 3.7 km/s, 4.9 ps, 2.0%; branch 2 at q = (1/5, 0, 0), ×2, 15 cm⁻¹, 2.0 km/s, 13 ps, 2.0%; branch 2 at q = (0, 1/7, 1/7), ×4, 25 cm⁻¹, 2.6 km/s, 4.8 ps, 1.9%; branch 2 at q = (1/5, 0, −2/7), ×2, 27 cm⁻¹, 3.0 km/s, 5.9 ps, 1.4%; branch 2 at q = (0, 0, 1/7), ×2, 15 cm⁻¹, 3.0 km/s, 4.5 ps, 1.2%. The modes nearest Γ also stand for the longer waves that the mesh misses, so their shares, and those of the lowest frequencies, depend on the mesh. The four-phonon rates are sampled at random, so the lifetime and share of a mode that is scattered mostly that way can be far off.", "It would be 30% higher without four-phonon scattering, the same with one isotope of each element, and the same by relaxation times, which treat every collision as resisting the flow. Tunnelling between modes gives 58% of it, or 0.54 W/(m K), which is left out of the shares of the heat above. Our own correction for the longest sound waves, which phono3py's mesh samples poorly, gives 5% of the conductivity. In grains of 100 nm, whose walls scatter every phonon, it is 0.91 W/(m K), or 99% as much. Of the heat in those grains, tunnelling aside, half is carried below 55 cm⁻¹ and nine tenths below 500, and the lowest three branches carry 54%. With the bulk crystal's tunnelling, the conductivity within such a grain is 0.92 W/(m K) along a, 1.07 along b and 0.78 along c. Tunnelling isn't calculated again for the mean values without four-phonon scattering, with one isotope of each element and in grains, but is held at 0.54 W/(m K).", "By the fitted force constants, the lowest optical mode at Γ is 46 cm⁻¹, with 85% of its kinetic energy on F (37% on F4 and 31% on F3); and the lowest mode of the waves that double the cell, at q = (0, 0, 1/2), is 36 cm⁻¹, with 87% of its kinetic energy on F (34% on F3 and 32% on F4). Under 40 cm⁻¹ the fit can be off by tens of cm⁻¹, and can hide a weak instability.", "At 600 K its phonons are strongly damped. Heat then also shifts their frequencies, which is left out, and can change the value by a third or more.", "A separate calculation of its harmonic spectrum, by frozen waves, found no imaginary mode at its own wavevectors."]}, "run_times": {"this_property": ["Drawing of randomly displaced supercells: 2 s on 4 vCPUs (AMD EPYC).", "r²SCAN single point, 76 runs: from 6 s (48 atoms, 9 k-points) to 24 s (80 atoms, 6 k-points) on 16 vCPUs, summing to 17 min.", "r²SCAN single point, 14 runs: from 19 s (48 atoms, 4 k-points) to 32 s (48 atoms, 2×2×2 k-mesh) on 4 vCPUs (AMD EPYC), summing to 6.2 min.", "r²SCAN DFPT permittivity and Born charges with their ground state (16 atoms, 48 k-points, further k-points of its own for the field's response): 21 s on 16 vCPUs (AMD EPYC).", "phono3py and FourPhonon, phonon Boltzmann transport with three-phonon scattering and randomly sampled four-phonon processes, after a fit of force constants to given forces (16 atoms, 490 three-phonon q-points): 8.1 min on 16 vCPUs (AMD EPYC).", "Together these used 7.1 vCPU-hours."]}}